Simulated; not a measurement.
{"formula": "BaTm2O4", "space_group": "Pnma", "property": "pair of antisites", "of": {"defect": "Ba and Tm on each other's sites", "charge": 0}, "method": {"name": "r²SCAN supercell, relaxed in a fixed cell", "program": "our DFT code", "known_error": "It wasn't checked against measurement; in our tests larger cells changed it by up to 0.52 eV, and may change it by more where the two atoms aren't neighbours or leave their sites."}, "notes": ["Two nearby atoms of unlike elements, from among Ba and Tm, were exchanged in a supercell of 84 atoms that repeats every 10.2 Å, and all atoms were relaxed in the fixed cell.", "Only the neutral defect was calculated, though in a crystal with a gap a charged one may cost less.", "An element's sites are numbered in the order in which the structure lists them.", "The remaining notes are on the crystal's structure and ground state.", "Tm is calculated as trivalent, with its 4f electrons held in the core, so their moment and levels are left out. Its PAW file is pslibrary's, regenerated with an added f projector that was set by agreement with VASP.", "Tm's empty 4f level may really lie below the conduction band, and narrow the gap.", "The gap in r²SCAN is usually too narrow, unless a real 4f level lies inside it."], "caution": "The crystal's structure or ground state is in some doubt; see the notes after the results.", "values": {"energy_to_exchange_two_nearby_atoms_eV": 2.59}, "structure": {"cell": {"a": 10.304, "b": 3.39, "c": 11.943}, "sites": [["Ba", "4c", 0.2466, 0.25, 0.1497], ["Tm", "4c", 0.0725, 0.25, 0.3894], ["Tm", "4c", 0.0781, 0.25, 0.892], ["O", "4c", 0.0695, 0.25, 0.5737], ["O", "4c", 0.2908, 0.25, 0.8453], ["O", "4c", 0.3866, 0.25, 0.5176], ["O", "4c", 0.4808, 0.25, 0.2828]], "relaxed_in": "r²SCAN", "starting_structure": "a calculated one from the Materials Project"}, "ground_state": {"method": "r²SCAN", "program": "our DFT code", "energy_above_hull_meV_per_atom": 0, "magnetic_order_without_4f_moments": "none"}, "notes_on_the_results": {"notes": ["The cheapest pair is Ba–Tm2 (3.78 Å), whose exchange takes 2.59 eV.", "The mean distance to the atoms that were nearest to each site goes from 2.79 to 2.74 Å with Tm on Ba's site (8 O, which end at 2.16 to 3.68 Å) and from 2.26 to 2.59 Å with Ba on Tm2's site (6 O, which end at 2.49 to 2.69 Å). Those atoms are each site's nearest before the swap, and needn't be so afterwards. The distances that shorten by 0.4 Å or more, to under 3.6 Å, are 2 O–Tm from 2.69 to 2.18 Å, 1 O–Tm from 2.85 to 2.19 Å, 2 Tm–Tm from 4.00 to 3.59 Å, 1 O–Tm from 3.66 to 3.13 Å, 1 O–O from 3.23 to 2.76 Å and 1 O–O from 3.34 to 2.88 Å. In all, 1 Tm and 1 O move by 0.7 to 0.9 Å.", "The crystal's gap in r²SCAN is 3.85 eV, and the swap leaves no level deep in it, and no free electrons or holes.", "A learned potential (PET-OMat) gave DFT its first guesses, and found no other low minimum by pushing the atoms around this pair, leaving aside any in which it goes back. Also relaxed: Ba–Tm1 (3.38 Å), 0.27 eV higher; Ba–Tm1 (3.39 Å), 0.28 eV higher; Ba–Tm2 (3.81 Å), 0.60 eV higher; Ba–Tm2 (3.53 Å), 0.74 eV higher.", "The remaining notes are on the crystal's structure and ground state.", "Learned potentials relaxed some other structures of this formula and put them higher, and DFT didn't calculate them, so one may still be lower."]}, "run_times": {"this_property": ["The learned potential PET-OMat, relaxations of a supercell with an antisite pair (84 atoms, 5 defect positions): 50 s on 16 vCPUs (AMD EPYC).", "Our DFT code, r²SCAN relaxation in a fixed cell, 6 runs (84 atoms, 4 k-points): from 19 s (5 steps) to 47 s (9 steps) on 16 vCPUs (AMD EPYC), summing to 2.8 min.", "Our DFT code, r²SCAN single point, 12 runs: from 11 s (28 atoms, 81 k-points) to 93 s (84 atoms, 3×3×3 k-mesh) on 16 vCPUs (AMD EPYC), summing to 6.9 min.", "Our DFT code, r²SCAN single point (28 atoms, 12 k-points): 17 s on 4 vCPUs (AMD EPYC).", "Together these used 2.8 vCPU-hours.", "Its runs, timed or not, include those on the perfect crystal."]}}